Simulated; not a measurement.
{"formula": "LaAu4Sb", "space_group": "F-43m", "property": "orbital make-up of the electronic states", "method": {"name": "r²SCAN, with Löwdin's projections of the states", "program": "our DFT code", "known_error": "In our tests on 61 crystals, our DFT code and VASP agreed within 0.05 eV on a centre and 1 point on a share nine times in ten, but another choice of orbitals often changes a share by 10 to 60% of itself, and typically moves a centre by 0.1 eV, or by 0.3 for an early metal's d and 0.7 for a metal's p."}, "notes": ["Our DFT code projects the states on free atoms' orbitals, made orthogonal by Löwdin's method, and our own script averages over energy, so counts and shares are approximate.", "A shell's centre is the mean energy of the middle 80% of its filled states, over all its element's atoms, and its marks are the means around their 10% and 90% points. Its count includes its share of the bonds, so a formally empty shell has one too.", "Energies are from the Fermi level, and states are counted down to −12 eV, or −17 for La 5d, Sb 5s and Sb 5p. A shell may have gaps between its marks, so its centre is a mean and needn't be a level. Weight in a distant band can pull a mark far out, and the centre too.", "Densities of states are of both spins, and are converged to about 5%, except beside narrow peaks and in dips. Those at the Fermi level are averaged over about 0.1 eV, so beside a steep edge they take in its tail.", "The rest of the states lies in shells that aren't named, such as most elements' outer s, or in no orbital, as between the atoms. Most metals' empty p shells aren't projected on, so their neighbours' counts and shares take in part of that weight.", "The d shell of La is wide enough to take in part of the neighbours' states, so its weight in the filled states and at the Fermi level can be too high.", "The f shell of La is empty in the free atom, so its count is mixed in from other states, and its weight in the filled states and at the Fermi level depends much on the projection.", "These states are calculated without spin–orbit coupling, which would split Au 5d and Sb 5p."], "values": {"filled_shells": {"La 5d": {"electrons_per_atom": 2.0, "centre_eV": -3.78, "lower_mark_eV": -7.6, "upper_mark_eV": -0.7}, "La 4f": {"electrons_per_atom": 0.2, "centre_eV": -2.43, "lower_mark_eV": -5.7, "upper_mark_eV": -0.3}, "Au 5d": {"electrons_per_atom": 9.7, "centre_eV": -4.79, "lower_mark_eV": -6.4, "upper_mark_eV": -3.1}, "Sb 5s": {"electrons_per_atom": 1.8, "centre_eV": -8.99, "lower_mark_eV": -10.2, "upper_mark_eV": -3.4}, "Sb 5p": {"electrons_per_atom": 3.6, "centre_eV": -2.73, "lower_mark_eV": -6.1, "upper_mark_eV": -0.5}}, "states_at_the_fermi_level_per_eV_per_atom": 0.17, "mean_states_per_eV_per_atom_in_ranges_from_the_fermi_level": {"−1.5 to 0 eV": 0.4, "−0.3 to 0 eV": 0.34, "0 to 0.3 eV": 0.18, "0 to 1.5 eV": 0.54}, "shares_at_the_fermi_level_percent": {"Sb 5p": 27, "La 5d": 26, "Au 5d": 10, "La 4f": 4, "Sb 5s": 1, "the rest": 33}, "states_at_the_fermi_level_per_eV_per_atom_of_its_element": {"La 5d": 0.26, "La 4f": 0.035, "Au 5d": 0.024, "Sb 5s": 0.013, "Sb 5p": 0.26}}, "structure": {"cell": {"a": 8.052}, "sites": [["La", "4a", 0, 0, 0], ["Au", "16e", 0.6249, 0.6249, 0.6249], ["Sb", "4c", 0.25, 0.25, 0.25]], "relaxed_in": "r²SCAN", "starting_structure": "a calculated one from the Alexandria database"}, "ground_state": {"method": "r²SCAN", "program": "our DFT code", "energy_above_hull_meV_per_atom": 107, "magnetic_order": "none"}, "notes_on_the_results": {"notes": ["Within 1.5 eV of the Fermi level the density of states, per eV and atom and averaged over about 0.1 eV, is highest (1.01) at the upper end of that range. Within 1.5 eV of the Fermi level it is lowest (0.11) at +0.10 eV."]}, "run_times": {"this_property": ["Our DFT code, r²SCAN single point with density of states (6 atoms, 8×8×8 k-mesh, 14×14×14 k-mesh for the density of states): 39 s on 4 vCPUs (AMD EPYC)."]}}